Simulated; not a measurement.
{"formula": "CuZn3W4O16", "space_group": "P2", "property": "relaxed structure and formation energy", "method": {"name": "r²SCAN+U (U = 3 eV on Cu and 3 eV on W)", "program": "dft", "known_error": "On oxides, oxysalts and halides of mono- and divalent Cu in our tests, each left out of the fit of its elements' energies, it missed measured formation enthalpies by 0.02 eV per atom on average. Its competing phases and elements may have used one too. Put on one zero, their energies agreed within 0.13 meV per atom in nine of ten, but about one magnetic run in fifty ended in another state."}, "notes": ["A learned potential took the relaxation's first steps, and DFT finished it. No distortion of lower symmetry was looked for, except any that an order of spins or orbitals brings, so the crystal may be unstable against one.", "The values with spin–orbit coupling rest on a further run, with no atom moved and the spins started along c. All the others leave it out.", "The hull is built from a list of measured and predicted phases of these elements, in the same method. Most of those were relaxed by a learned potential and then loosely by DFT, which in a few left the potential's cell as it was.", "The energies of the metals with a U, and of O₂, F₂ and Cl₂, each have a shift that is fitted to measured formation enthalpies.", "A label such as Zn1 counts that element's sites, in the structure's order.", "The formation energy is relative to Cu's fitted energy, hcp Zn, W's fitted energy and O₂'s fitted energy.", "Our list of phases has no other structure of this formula, so none was compared.", "The relaxed crystal is itself among the listed phases, one from the Materials Project.", "The formation energy isn't corrected for spin–orbit coupling.", "In our tests on ten oxides and oxychlorides of divalent Cu, the gap in r²SCAN with a U missed measured ones by 0.4 eV on average, and was from 1.0 too narrow to 0.4 too wide.", "r²SCAN+U can choose the wrong magnetic order, or give one to a crystal that really has none."], "caution": "Some of these results are doubtful; see the notes after them.", "structure": {"cell": {"a": 6.677, "b": 5.757, "c": 6.858, "beta": 92.67}, "sites": [["Cu", "1a", 0, 0.0077, 0], ["Zn", "1d", 0.5, 0.0165, 0.5], ["Zn", "2e", 0.2509, 0.6557, 0.7494], ["W", "1b", 0, 0.1537, 0.5], ["W", "1c", 0.5, 0.159, 0], ["W", "2e", 0.2496, 0.5184, 0.2513], ["O", "2e", 0.0424, 0.7092, 0.2011], ["O", "2e", 0.0499, 0.2318, 0.2379], ["O", "2e", 0.2036, 0.4424, 0.5154], ["O", "2e", 0.2067, 0.9609, 0.5515], ["O", "2e", 0.2868, 0.9707, 0.9541], ["O", "2e", 0.2994, 0.4447, 0.9864], ["O", "2e", 0.4547, 0.2328, 0.2644], ["O", "2e", 0.4559, 0.7138, 0.2992]], "relaxed_in": "r²SCAN+U (U = 3 eV on Cu and 3 eV on W)", "before_relaxation": {"source": "a calculated one from the Materials Project", "space_group": "P2", "cell": {"a": 6.765, "b": 5.826, "c": 7.029, "beta": 93.26}, "sites": [["Cu", "1a", 0, 0, 0], ["Zn", "1d", 0.5, 0.0078, 0.5], ["Zn", "2e", 0.2481, 0.6616, 0.7481], ["W", "1b", 0, 0.1604, 0.5], ["W", "1c", 0.5, 0.1631, 0], ["W", "2e", 0.2476, 0.5095, 0.2507], ["O", "2e", 0.0416, 0.7116, 0.1964], ["O", "2e", 0.0485, 0.2326, 0.239], ["O", "2e", 0.2006, 0.4432, 0.5167], ["O", "2e", 0.2063, 0.9609, 0.5543], ["O", "2e", 0.288, 0.966, 0.9502], ["O", "2e", 0.3015, 0.442, 0.9837], ["O", "2e", 0.4536, 0.2285, 0.2635], ["O", "2e", 0.4578, 0.7102, 0.301]]}}, "values": {"formation_energy_eV_per_atom": -1.998, "energy_above_hull_meV_per_atom": 5, "band_gap_eV": 1.79, "density_g_per_cm3": 7.89, "volume_Å3_per_atom": 10.97, "magnetic_order": "ferromagnetic", "kind_of_order_is_decided_in_this_method": false, "net_moment_μB_per_formula_unit": 1.0, "band_gap_with_spin_orbit_eV": 1.79, "dimensions_of_bonding": 3, "is_polar": true, "nearest_neighbours_Å": {"W–O": 1.79, "Cu–O": 1.97, "Zn–O": 2.03}, "neighbours": {"Cu": "6 O (2 at 1.97, 2 at 2.09 and 2 at 2.21 Å) [CuO₆ octahedron, uneven bonds, angles 78 to 104°]", "Zn1 and Zn2": "6 O at 2.03 to 2.30 Å [ZnO₆ octahedron, uneven bonds, angles 76 to 106°]", "W1": "6 O (2 at 1.79, 2 at 1.90 and 2 at 2.15 Å) [WO₆ octahedron, uneven bonds, angles 74 to 103°]", "W2 and W3": "6 O at 1.79 to 2.14 Å [WO₆ octahedron, uneven bonds, angles 74 to 106°]", "O1": "1 W at 1.79 Å, 1 Zn at 2.03 Å and 1 Cu at 2.21 Å", "O2": "2 W at 1.90 and 2.12 Å and 1 Cu at 2.09 Å", "O3 and O7": "2 W (1 at 1.90 and 1 at 2.14 to 2.15 Å) and 1 Zn at 2.03 to 2.05 Å", "O4 and O8": "1 W at 1.79 to 1.80 Å and 2 Zn at 2.03 to 2.23 Å", "O5": "1 W at 1.81 Å, 1 Cu at 1.97 Å (W–O–Cu 132°) and 1 Zn at 2.30 Å", "O6": "2 W at 1.91 and 2.12 Å and 1 Zn at 2.04 Å"}, "shortest_distances_of_other_pairs_Å": {"Cu–Zn": 3.18, "Zn–Zn": 3.2, "W–W": 3.21, "Zn–W": 3.43, "Cu–W": 3.45}, "lowest_mixture_of_other_formulas": [{"formula": "ZnWO4", "space_group": "P2/c", "share_of_atoms": 0.75, "formation_energy_eV_per_atom": -2.089, "structure_is_from": "the Materials Project"}, {"formula": "CuWO4", "space_group": "P-1", "share_of_atoms": 0.25, "formation_energy_eV_per_atom": -1.744, "structure_is_from": "the Materials Project"}], "energy_above_that_mixture_meV_per_atom": 5}, "notes_on_the_results": {"notes": ["Another state ties with parallel spins, which are shown by convention.", "The lowest orders that were compared lie within 1 meV per magnetic atom of each other, so in this method the crystal would order only below about 10 K, if at all, unless other pairs of spins couple more strongly.", "Through its 6 O, Cu shares edges with 2 Zn, and corners with 8 W. Through its 6 O, Zn1 shares edges with 2 Zn, and corners with 8 W. Through its 6 O, Zn2 shares edges with 1 Cu and 1 Zn, and corners with 8 W. Through its 6 O, each W shares edges with 2 W, and corners with 2 Cu and 6 Zn.", "The magnetic order is undecided, since the lowest states are too close to rank with confidence.", "The gap depends on the order: in r²SCAN+U and on the same k-points, another state, with opposed spins and no net moment, has a gap that is 0.16 eV wider.", "Occupations of the d shells' natural orbitals, out of 1 for each spin, with U = 3 eV on Cu and 3 eV on W: Cu, majority 1.00 × 2, 0.99 × 3 and minority 1.00 × 2, 0.99 × 2, 0.26; W1, 0.39, 0.38, 0.35, 0.34, 0.33 in both spins; W2, majority 0.39 × 2, 0.35, 0.34, 0.32 and minority 0.39, 0.38, 0.35, 0.33, 0.32; W3, 0.39 × 2, 0.35, 0.34, 0.32 in both spins.", "The electrons with a U may settle in several states, and this is the lowest that a search found in this cell.", "Whether the band gap is direct is left open, since the calculated cell is nearly 2 copies of a smaller one, whose bands it folds together."]}, "run_times": {"relaxation_and_ground_state": ["The learned potential PET-MAD, first guess at the structure, which DFT may not use (24 atoms): 14 s on 4 vCPUs (AMD EPYC).", "r²SCAN+U single point, 9 runs (24 atoms): from 16 s (36 k-points, light settings) to 46 s (36 k-points, spin-polarised) on 4 vCPUs (AMD EPYC), summing to 4.5 min.", "r²SCAN+U single point, 11 runs (spin-polarised): from 22 s (24 atoms, 48 k-points, light settings) to 92 s (48 atoms, 72 k-points) on 16 vCPUs, summing to 7.0 min.", "r²SCAN+U search for the lowest filling of the orbitals, 2 runs (24 atoms, 12 k-points, spin-polarised, light settings): 22 to 92 s each on 4 vCPUs (AMD EPYC).", "r²SCAN+U relaxation (24 atoms, 36 k-points, spin-polarised, 7 steps): 39 s on 16 vCPUs (AMD EPYC).", "r²SCAN+U single point with band energies, 3 runs (24 atoms, spin-polarised): from 19 s (24 k-points, bands at 17 k-points) to 79 s (144 k-points, bands at 43 k-points) on 16 vCPUs, summing to 2.6 min.", "r²SCAN+U+SOC single point with band energies (24 atoms, 24 k-points, bands at 17 k-points): 2.6 min on 16 vCPUs (AMD EPYC).", "Together these used 3.9 vCPU-hours."]}}